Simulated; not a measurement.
{"formula": "SbI3", "space_group": "R-3", "property": "surface energy and band edges", "of": {"face": "(1 0 -1 4)", "termination": "I (out of SbI2), with half a plane of I at 1.34 Å, SbI (out of SbI2) at 2.67 Å and SbI2 at 4.08 Å beneath it as cut"}, "method": {"name": "r²SCAN+rVV10 on a slab, with HSE06 for the band edges that are marked so", "program": "dft", "known_error": "In our tests on ten faces, ionisation energies were on average 0.4 eV off in HSE06 and 0.8 in r²SCAN, and up to 1.1 and 1.7 too low (MgO), and seven faces' affinities 0.3 and 0.4 eV off on average, and up to 0.9 and 1.2; the surface energy is untested."}, "notes": ["Layers, chains or molecules can stay where the learned potential left them, with forces under the limit, so the outer atoms' moves are unsure.", "The cut isn't flat, but goes round some atoms.", "The cut breaks 2.4 Sb–I (3.07 Å) bonds per nm², for the two new faces together.", "The slab is bare and stoichiometric. A learned potential (PET-OMat) chose its cut and starting positions, from which r²SCAN+rVV10 relaxed it, with its middle held. A reconstruction may have been missed.", "The remaining notes are on the crystal's structure and ground state.", "The gap of a halide in r²SCAN+rVV10 is typically 25 to 35% too narrow, by our tests.", "With spin–orbit coupling a gap in r²SCAN+rVV10 is usually too narrow, so it needn't be nearer the real one than the gap without."], "structure": {"cell": {"a": 7.424, "c": 20.703}, "sites": [["Sb", "6c", 0, 0, 0.1683], ["I", "18f", 0.0058, 0.3366, 0.919]], "relaxed_in": "r²SCAN+rVV10", "starting_structure": "a measured one from the Crystallography Open Database", "slab": {"atoms": 40, "thickness_A": 20.2, "surface_cell": {"a": 7.42, "b": 11.0, "gamma": 90.0}}}, "values": {"surface_energy_J_per_m2": 0.2, "ionisation_energy_eV": 6.21, "electron_affinity_eV": 3.96, "ionisation_energy_hse06_eV": 6.45, "electron_affinity_hse06_eV": 3.84, "gap_at_face_eV": 2.25, "tensile_surface_stress_averaged_over_directions_N_per_m": 0.0, "outer_atoms_move_out_from_slab_middle_A": {"I": 0.04}}, "ground_state": {"method": "r²SCAN+rVV10", "program": "dft", "energy_above_hull_meV_per_atom": 0, "magnetic_order": "none"}, "notes_on_the_results": {"notes": ["The values leave out spin–orbit coupling, which takes the crystal's gap from 2.25 to 1.84 eV, and can move both band edges.", "Another cut of this face gives 0.18 J/m²."]}, "run_times": {"this_property": ["The learned potential PET-OMat, first guess at the structure, which DFT may not use (8 atoms): 10 s on 4 vCPUs (AMD EPYC).", "The learned potential PET-OMat, screening and relaxations of candidate slabs, 3 runs (at most 128 atoms): from 29 s (1 face) to 2.2 min (14 faces) on 16 vCPUs, summing to 3.3 min.", "r²SCAN+rVV10 relaxation in a fixed cell, 10 runs (cell with vacuum): from 11 s (16 atoms, 9 k-points, 4 steps) to 72 s (40 atoms, 6 k-points, 9 steps) on 16 vCPUs (AMD EPYC), summing to 5.8 min.", "r²SCAN+rVV10 single point, 7 runs: from 12 s (16 atoms, 4 k-points, cell with vacuum) to 29 s (24 atoms, 4 k-points, cell with vacuum) on 4 vCPUs (AMD EPYC), summing to 2.4 min.", "r²SCAN+rVV10 single point, 11 runs (cell with vacuum): from 11 s (24 atoms, 4 k-points) to 33 s (40 atoms, 6 k-points) on 16 vCPUs (AMD EPYC), summing to 3.5 min.", "r²SCAN+rVV10 single point with band energies, 5 runs (cell with vacuum): from 17 s (24 atoms, 9 k-points, bands at 8 k-points) to 77 s (40 atoms, 6 k-points, bands at 17 k-points) on 16 vCPUs (AMD EPYC), summing to 4.1 min.", "r²SCAN+rVV10 single point with band energies, 2 runs (8 atoms, bands at 1 k-point): 7 s (3×3×3 k-mesh) and 8 s (25 k-points) on 4 vCPUs (AMD EPYC).", "HSE06 single point with band energies (8 atoms, 3×3×3 k-mesh, bands at 6 k-points): 26 s on 16 vCPUs (AMD EPYC).", "HSE06 single point, 5 runs (4 k-points, cell with vacuum): from 18 s (16 atoms) to 97 s (24 atoms) on 16 vCPUs (AMD EPYC), summing to 5.2 min.", "Together these used 6.1 vCPU-hours.", "These runs were for 5 cuts of its faces together."]}}